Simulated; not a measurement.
{"formula": "ZrC", "space_group": "Fm-3m", "property": "dilute substitutional solute", "of": {"solute": "Cu"}, "method": {"name": "r²SCAN supercell, relaxed in a fixed cell and corrected for its strain", "program": "dft", "known_error": "In pure non-magnetic metals, plain r²SCAN missed 22 measured heats of solution by 0.13 eV on average and up to 0.5, 32 changes of volume by 0.6 Å³ and up to 3.8, with transition metals' the worst, and 18 bindings with a vacancy by 0.07 eV and up to 0.2, and all three heats at saturation were 0.3 to 0.7 eV too high; no compound was checked."}, "notes": ["One atom of Cu took the place of one of C or Zr in a supercell of 54 atoms that repeats every 10.0 Å, and the atoms were relaxed in the fixed cell. Each of two unlike sites was calculated."], "values": {"replaces": "C", "heat_of_solution_from_its_element_eV": 1.91, "chemical_potential_of_the_replaced_atom_for_that_heat_from_its_element_eV": -1.29, "heat_of_solution_at_saturation_eV": 1.94, "change_of_volume_Å3_per_solute_atom": 9.8, "strongest_binding_with_a_neighbouring_vacancy_eV": 0.02, "that_vacancy_is_of": "C"}, "structure": {"cell": {"a": 4.711}, "sites": [["Zr", "4a", 0, 0, 0], ["C", "4b", 0.5, 0.5, 0.5]], "relaxed_in": "r²SCAN", "starting_structure": "a measured one from the Crystallography Open Database"}, "ground_state": {"method": "r²SCAN", "program": "dft", "energy_above_hull_meV_per_atom": 0, "magnetic_order": "none"}, "notes_on_the_results": {"notes": ["Its heat of solution on C is 1.91 eV, counted from fcc Cu (space group Fm-3m). That is for the growth of the host that favours the solute most, with a chemical potential, counted from the element at 0 K, of −1.29 eV for C, in equilibrium with solid Zr₁₀C₉ from the Materials Project. The heat would be 5.22 eV on Zr, in the growth that favours each. So those differences needn't be site preferences. The Cu prefers the site of C to that of Zr by 4.61 eV where the host is grown poorest in C, and the site of C to that of Zr by 2.02 eV where it is poorest in Zr. At saturation the heat on C is 1.94 eV, with chemical potentials, counted from the elements at 0 K, of −0.03 eV for Cu and −1.29 eV for C, in equilibrium with solid Zr₁₀C₉ from the Materials Project and solid Zr₁₄Cu₅₁ from the Materials Project. The higher the heat at saturation, the less dissolves.", "With the Cu on C, relaxing moves the nearest atoms: 6 Zr by 0.16 Å outwards. The Cu stays on the site, and as nearest neighbours has 6 Zr at 2.52 Å. By the cell's stress and the host's bulk modulus, each atom of Cu would swell the crystal by 9.8 Å³, or 75% of a mean atom's volume. For the fixed cell's strain, 0.06 eV has been taken off its energy there. For a large misfit, larger cells changed the heats by up to 0.2 eV in our three tests, and may change them by more. The Cu has next to no moment.", "On Zr the Cu would change the volume by −3.3 Å³, has a moment of 0.23 μB, and has 6 C at 2.40 Å.", "Its binding energy with a vacancy of C at 3.33 Å is 0.02 eV, which is too little to tell from none. There the Cu, which is on C, moves 0.09 Å towards the empty site. That is counted from the solute and the vacancy in cells of their own, with every cell corrected for its strain. A lone vacancy takes −0.04 eV on C and 9.00 eV on Zr, in the growth for which the heat of solution is given.", "With a vacancy of Zr at 2.36 Å, the Cu moves over half way into the empty site, and the cell lies 5.99 eV under the two apart. That can part into other defects than those two, so it isn't counted as a binding, though it may be bound.", "No site between the atoms was calculated. Each cell was relaxed again after the Cu, or a lone vacancy's neighbour, had been pushed 0.3 Å off its place, so that no symmetry could hold it. That gained no more than 0.02 eV. A lower form may still have been missed. Zero-point motion and the entropy of vibrations are left out."]}, "run_times": {"this_property": ["Choice of a supercell: 3 s on 16 vCPUs (AMD EPYC).", "r²SCAN single point (2 atoms, 18×18×18 k-mesh): 3 s on 4 vCPUs (Intel Xeon 6975P-C).", "r²SCAN single point (53 atoms, 3×3×3 k-mesh, spin-polarised): 17 s on 16 vCPUs (AMD EPYC).", "r²SCAN single point, 2 runs (2 atoms, 18×18×18 k-mesh): 5 s each on 4 vCPUs (AMD EPYC).", "r²SCAN single point, 13 runs: from 16 s (54 atoms, 3×3×3 k-mesh, spin-polarised) to 3.0 min (53 atoms, 6×6×6 k-mesh, spin-polarised) on 16 vCPUs (AMD EPYC), summing to 10 min.", "r²SCAN relaxation in a fixed cell, 19 runs (3×3×3 k-mesh): from 10 s (54 atoms, 4 steps) to 2.4 min (53 atoms, spin-polarised, 6 steps) on 16 vCPUs (AMD EPYC), summing to 12 min.", "r²SCAN relaxation in a fixed cell (53 atoms, 3×3×3 k-mesh, 5 steps): 16 s on 16 vCPUs (AMD EPYC).", "Together these used 6.3 vCPU-hours.", "Its runs, timed or not, include those on the perfect crystal, but not any shared ones behind its elements' energies and its competing phases."]}}